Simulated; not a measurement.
{"reaction": "AlCl2(NMe2) → AlCl(NMe2) + Cl", "what": "Loss of Cl from dichloro(dimethylamido)aluminium as a radical, in the gas", "ligands": {"NMe2": "dimethylamido"}, "about": "Each species is calculated as one uncharged molecule in vacuum, in its lowest form found, whatever its form in a real solid, liquid or vapour. Molecules are chosen to fill series, and some have never been made.", "series": ["Loss of Cl from MCl2(NMe2) as a radical, in the gas", "Loss of X from Al(NMe2)X2 as a radical, in the gas", "Loss of Cl from AlCl2Z as a radical, in the gas", "Loss of Cl from AlClₙ(NMe2)₃₋ₙ as a radical, in the gas"], "method": {"program": "The DFT code, in Gaussian basis sets, with all electrons and scalar relativity (X2C).", "structures": "Shapes, conformers and spins were searched with the learned potential OrbMol-v2. The lowest few of each spin were then relaxed in PBE0-D3(BJ), which also gave the harmonic vibrations. That used x2c-TZVPPall on C and H, and the energies' basis on other atoms.", "energies": "Single points on those structures, each with a search for lower electronic states, in x2c-TZVPPall (quadruple zeta from K on) with added diffuse functions, and with no counterpoise correction. Open shells are unrestricted, and so is a singlet where that lowers it. Each species has the spin that is lowest in ωB97M-V, which is the main method. ωB97M(2) is a double hybrid.", "CCSD(T)": "On restricted Hartree–Fock orbitals, in x2c-TZVPPall, plus MP2's change on going to x2c-QZVPPall with added diffuse functions. Hf to Hg instead have cc-pwCVTZ-PP and cc-pwCVQZ-PP, with core potentials. The valence is correlated, with any shells just under it, and the rest is frozen. It isn't extrapolated to a complete basis.", "thermal_terms": "An ideal gas at 1 bar, of rigid rotors with PBE0-D3(BJ)'s unscaled harmonic vibrations. The entropy of modes under about 100 cm⁻¹ is damped by Grimme's formula. Only one conformer counts, so entropies and free energies of floppy molecules are rough. All the methods share these terms, and the spin–orbit shift.", "charges_and_bond_orders": "Intrinsic charges and spin populations come from the DFT code's own form of intrinsic atomic orbitals, and bond orders are Wiberg–Mayer indices in similar orbitals.", "spin_orbit_coupling": "Only degenerate radicals' first-order lowering is counted, from their PBE0 orbitals, or for a free atom from the DFT code's built-in PBE atom."}, "check_against_measurements": "This reaction counts as unchecked, as the check had too few cases like it. On 36 measured main-group bond enthalpies (nearly all to H, halogens or alkyls, and none of them to Ga or In), ωB97M-V is off by a mean of 10 kJ/mol (3.1%), and passes the marks that were set beforehand.", "check_of_the_search": "Of 139 random reactions that were searched again, with 2.5 times the effort and other random starts, 0 of 263 species and 2 of 32 saddles came out over 4 kJ/mol lower. The largest fall in a barrier was 41 kJ/mol (13%). The reaction enthalpies moved by a mean of 0.1 kJ/mol (0.04%). That leaves out 1 whose repeat hadn't ended.", "products_less_reactants": {"enthalpy_at_298_K_kJ_per_mol": {"ωB97M-V": 505.8, "PBE0-D3(BJ)": 482.5, "r²SCAN-D4": 486.1, "ωB97M(2)": 494.0, "CCSD(T)": 492.0}, "agreement": "The 5 values agree on its sign. They span 23 kJ/mol, or 5% of ωB97M-V's.", "its_parts_kJ_per_mol": {"ωB97M-V electronic energy": 513.2, "spin–orbit shift": -3.7, "PBE0-D3(BJ) zero-point energy": -6.1, "heating to 298 K": 2.4}, "PBE0-D3(BJ)_entropy_at_298_K_J_per_mol_K": 141, "ωB97M-V_Gibbs_energy_at_1_bar_kJ_per_mol": {"298 K": 464, "500 K": 435, "700 K": 406}, "D3(BJ)_dispersion's_part_of_PBE0's_value_kJ_per_mol": 5.2}, "the_broken_bond_in_PBE0-D3(BJ)": {"ligand": "Cl", "distances_Å": {"Al–Cl": 2.084}, "bond_order": 0.94, "relaxed_force_constant_N_per_m": 265, "ligand's_intrinsic_charge_e": -0.37, "ligand's_Bader_charge_e": -0.82, "electronic_energy_to_part_the_unrelaxed_fragments_kJ_per_mol": 491, "their_relaxation_afterwards_kJ_per_mol": {"the rest": -2, "the ligand": 0}}, "ceilings_on_the_rate": {"method": "A rough ceiling, as no path was searched: the equilibrium constant, times the rate at which the two products would rejoin if every collision of hard spheres 5 Å across did so, and at most kT/h. A barrier to rejoining, a change of spin or the need to line up makes the real rate lower, perhaps by powers of ten. It's the forward rate alone, in the high-pressure limit, so a small molecule at a reactor's pressure can be far slower, and a surface far faster. The rates aren't checked against measurements, and an error of 10 kJ/mol changes one 8-fold at 300 °C. The methods share their entropies, whose error can be tenfold too, and isn't in the spread.", "200 °C": {"log10_of_the_rate_per_s": {"ωB97M-V": -38.5, "PBE0-D3(BJ)": -36.0, "r²SCAN-D4": -36.4, "ωB97M(2)": -37.2, "CCSD(T)": -37.0}, "spread_across_methods_in_powers_of_ten": 2.6, "in_ωB97M-V": {"set_by": "the products' parting", "ΔH_kJ_per_mol": 506, "log10_of_the_prefactor_of_exp(−ΔH/RT)_per_s": 17.3}}, "300 °C": {"log10_of_the_rate_per_s": {"ωB97M-V": -28.8, "PBE0-D3(BJ)": -26.7, "r²SCAN-D4": -27.0, "ωB97M(2)": -27.7, "CCSD(T)": -27.6}, "spread_across_methods_in_powers_of_ten": 2.1, "in_ωB97M-V": {"set_by": "the products' parting", "ΔH_kJ_per_mol": 506, "log10_of_the_prefactor_of_exp(−ΔH/RT)_per_s": 17.3}}, "400 °C": {"log10_of_the_rate_per_s": {"ωB97M-V": -22.0, "PBE0-D3(BJ)": -20.2, "r²SCAN-D4": -20.5, "ωB97M(2)": -21.1, "CCSD(T)": -20.9}, "spread_across_methods_in_powers_of_ten": 1.8, "in_ωB97M-V": {"set_by": "the products' parting", "ΔH_kJ_per_mol": 506, "log10_of_the_prefactor_of_exp(−ΔH/RT)_per_s": 17.3}}}, "species": [{"species": "AlCl2(NMe2)", "name": "dichloro(dimethylamido)aluminium", "formula": "C2H6AlCl2N", "spin": "singlet", "starts_relaxed": {"by the learned potential": 24, "by DFT, until clearly higher": 1}, "in_PBE0-D3(BJ)": {"bonds_to_the_centre": [{"ligand": "Cl", "count": 2, "distances_Å": {"Al–Cl": 2.084}, "bond_order": 0.94, "relaxed_force_constant_N_per_m": 265, "ligand's_intrinsic_charge_e": -0.37}, {"ligand": "NMe2", "count": 1, "distances_Å": {"Al–N": 1.751}, "bond_order": 0.91, "relaxed_force_constant_N_per_m": 422, "ligand's_intrinsic_charge_e": -0.35}], "angles_degrees": {"Cl–Al–Cl": [119], "Cl–Al–N": [120]}, "centre's_charge_e": {"intrinsic": 1.08, "Bader": 2.4}, "dipole_moment_D": 2.26, "highest_filled_level_eV": -6.86, "orbital_gap_eV": 6.0, "zero_point_energy_kJ_per_mol": 225.8, "entropy_at_298_K_J_per_mol_K": 379, "strongest_harmonic_infrared_bands_[cm⁻¹,km/mol]": [[611, 180], [1034, 128], [1219, 76], [2996, 166], [3035, 76]], "atoms_Å": "Al 0.000 0.000 0.000; Cl -0.150 0.585 1.995; Cl 1.377 0.951 -1.242; C -0.979 -1.739 -1.995; N -1.021 -1.278 -0.626; C -1.997 -1.987 0.171; H -0.723 -2.805 -2.047; H -1.952 -1.610 -2.486; H -0.236 -1.186 -2.571; H -2.005 -1.619 1.197; H -3.007 -1.865 -0.240; H -1.780 -3.062 0.198"}}, {"species": "AlCl(NMe2)", "name": "chloro(dimethylamido)aluminium", "formula": "C2H6AlClN", "spin": "doublet", "⟨S²⟩_in_ωB97M-V": 0.751, "starts_relaxed": {"by the learned potential": 24, "by DFT, until clearly higher": 1}, "in_PBE0-D3(BJ)": {"bonds_to_the_centre": [{"ligand": "Cl", "count": 1, "distances_Å": {"Al–Cl": 2.119}, "bond_order": 0.96, "relaxed_force_constant_N_per_m": 224, "ligand's_intrinsic_charge_e": -0.38}, {"ligand": "NMe2", "count": 1, "distances_Å": {"Al–N": 1.772}, "bond_order": 0.96, "relaxed_force_constant_N_per_m": 378, "ligand's_intrinsic_charge_e": -0.35}], "angles_degrees": {"Cl–Al–N": [117]}, "centre's_charge_e": {"intrinsic": 0.73, "Bader": 1.61}, "centre's_intrinsic_spin_population": 0.88, "dipole_moment_D": 2.22, "highest_filled_level_eV": -6.12, "orbital_gap_eV": 3.47, "zero_point_energy_kJ_per_mol": 219.7, "entropy_at_298_K_J_per_mol_K": 355, "strongest_harmonic_infrared_bands_[cm⁻¹,km/mol]": [[494, 79], [1018, 115], [1218, 63], [2989, 174], [3028, 78]], "atoms_Å": "Al 0.000 0.000 0.000; Cl -0.492 1.556 -1.352; C 2.158 -1.565 0.944; N 1.694 -0.518 0.063; C 2.755 0.041 -0.741; H 2.921 -1.194 1.640; H 1.334 -1.968 1.538; H 2.602 -2.396 0.381; H 2.374 0.827 -1.395; H 3.223 -0.727 -1.371; H 3.543 0.476 -0.112"}}, {"species": "Cl", "name": "chlorine atom", "formula": "Cl", "smiles": "[Cl]", "spin": "doublet", "⟨S²⟩_in_ωB97M-V": 0.752}], "run_times": ["search over shapes, conformers and spins, with the learned potential OrbMol-v2, 2 runs (11 to 12 atoms): 38 to 70 s each on 4 vCPUs (AMD EPYC).", "PBE0-D3(BJ) relaxations and vibrations, in the DFT code, 3 runs (1 to 12 atoms): 5 to 117 s each on 4 vCPUs (AMD EPYC, Intel Xeon).", "single points in four functionals, with PBE0's charges and bond orders, in the DFT code, 3 runs (1 to 12 atoms): 7 to 87 s each on 4 vCPUs (AMD EPYC, Intel Xeon).", "CCSD(T) in a triple-zeta basis, and MP2 in a quadruple-zeta one, in the DFT code, 2 runs (11 to 12 atoms): 52 to 80 s each on 16 vCPUs (AMD EPYC).", "CCSD(T) in a triple-zeta basis, and MP2 in a quadruple-zeta one, in the DFT code (1 atoms): 4 s on 4 vCPUs (AMD EPYC).", "PBE0-D3(BJ) single points of the two unrelaxed fragments, in the DFT code (11 atoms): 6 s on 4 vCPUs (AMD EPYC)."]}